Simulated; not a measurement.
{"formula": "Sr2Cu(HSeO3)2(SeO3)2", "space_group": "P-1", "property": "magnetic ordering temperature, exchange couplings and magnons", "method": {"name": "r²SCAN+U (U = 3 eV on Cu) fit to collinear orders' energies, with a classical Monte Carlo", "program": "The DFT code and UppASD 6.0.2", "known_error": "Our tests had too few crystals with such spins to give its error."}, "notes": ["The couplings are from the energies of collinear orders, with the relaxed crystal held. 14 runs were made, in cells of up to 42 atoms. The k-meshes have 18 to 24 points.", "Without a U, this fit gave KCuF₃ five times its measured temperature, so with spins on Cu its temperatures may be far too high.", "The Curie–Weiss temperature is much rougher than an ordering temperature, and can have the wrong sign where couplings compete.", "A coupling's neighbours are the number of such pairs that an atom of its first site has, on average.", "With the same couplings, quantum spins S would have mean-field and Curie–Weiss temperatures (S + 1)/S times as large as these classical ones.", "With a U the couplings and magnons may still be too strong. Classical spins order too low, which can hide that in the temperature.", "The remaining notes are on the crystal's structure and ground state.", "In our tests on ten oxides and oxychlorides of divalent Cu, the gap in r²SCAN with a U missed measured ones by 0.4 eV on average, and was from 1.0 too narrow to 0.4 too wide.", "r²SCAN+U can choose the wrong magnetic order, or give one to a crystal that really has none."], "caution": "Some of these results are doubtful; see the notes after them.", "structure": {"cell": {"a": 5.277, "b": 6.988, "c": 9.129, "alpha": 67.13, "beta": 75.51, "gamma": 80.35}, "sites": [["Sr", "2i", 0.1692, 0.192, 0.559], ["Cu", "1a", 0, 0, 0], ["H", "2i", 0.37, 0.5948, 0.2422], ["Se", "2i", 0.1956, 0.5479, 0.7789], ["Se", "2i", 0.3999, 0.0325, 0.1856], ["O", "2i", 0.1265, 0.532, 0.6154], ["O", "2i", 0.1322, 0.7973, 0.757], ["O", "2i", 0.2045, 0.8663, 0.1707], ["O", "2i", 0.3059, 0.1146, 0.8374], ["O", "2i", 0.3357, 0.9614, 0.3884], ["O", "2i", 0.4468, 0.4497, 0.2789]], "relaxed_in": "r²SCAN+U (U = 3 eV on Cu)", "starting_structure": "a calculated one from the Materials Project"}, "values": {"neel_temperature_K": null, "mean_field_temperature_K": 46, "curie_weiss_temperature_K": -46, "model_keeps_the_order": true, "magnon_bandwidth_meV": 24, "fastest_magnon_speed_km_per_s": 19, "mean_spins_with_what_they_induce_μB": {"Cu": 1.0}, "chief_couplings": [{"pair": "Cu–Cu", "distance_Å": 5.28, "neighbours": 2, "spins": "opposed", "J_meV": -6.0}, {"pair": "Cu–Cu", "distance_Å": 9.33, "neighbours": 2, "spins": "opposed", "J_meV": 0.0}]}, "ground_state": {"method": "r²SCAN+U", "program": "dft", "energy_above_hull_meV_per_atom": 0, "magnetic_order": "antiferromagnetic"}, "notes_on_the_results": {"notes": ["They are fitted to E = −Σ J e·e over pairs of unit vectors, so a positive J favours parallel spins. There are 6 couplings, out to 9.3 Å, which take in those of longer bonds. Of the couplings, 4 are too small to tell from none, and taken as none. The fit misses the energies by 0.00 meV per spin, where those energies span 12 meV per spin.", "All of one atom's couplings add up to: Cu +12.0 meV. In such a sum each counts as positive where it favours this order. In the model, parallel spins lie 12 meV per spin above this order, with the structure held.", "In the model this order is stable against every small turn, so no spiral, canting or other order lies lower.", "In a classical Monte Carlo (UppASD) it orders at 2.0 K, against 46 K in mean field. Its couplings of over a twentieth of the strongest join the spins only into chains. The Monte Carlo's figure then rests on what little holds the order together, and on the shape of the sample that was simulated, so it isn't given as a value. Whether and where the real crystal orders would also depend on quantum fluctuations and on the anisotropy, which is left out.", "The magnons are from linear spin-wave theory without anisotropy. The long waves' speed in the slowest direction couldn't be settled.", "The remaining notes are on the crystal's structure and ground state.", "Learned potentials relaxed some other structures of this formula and put them higher, and DFT didn't calculate them, so one may still be lower."]}, "run_times": {"this_property": ["r²SCAN+U single point, 14 runs (42 atoms, spin-polarised): from 14 s (18 k-points) to 26 s (24 k-points) on 16 vCPUs (AMD EPYC), summing to 4.5 min.", "UppASD, classical Heisenberg Monte Carlo temperature scan with the model's ground state and spin waves (2 spins and 4 couplings per cell, supercells of some thousands of spins): 20 s on 16 vCPUs (AMD EPYC).", "Together these used 77 vCPU-minutes."]}}